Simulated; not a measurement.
{"formula": "CaNi2O4", "space_group": "P2/c", "property": "dielectric response", "method": {"name": "r²SCAN+U (U = 2.4 eV on Ni) finite displacements for the vibrations and the Born charges, by forces and Berry phases, and HSE06 perturbation theory for the electronic permittivity, at 0 K, in its magnetic order", "program": "dft", "known_error": "In our tests of this method on magnetic insulators in which HSE06 gave a value, most of them with a U, the electronic permittivity was typically 5% from the measured one (12 crystals, whose mean errors reached 10%), and the static one typically 7% (15, many measured at room temperature, whose mean errors reached 21%)."}, "notes": ["Perturbation theory here doesn't take r²SCAN with spin, so the electronic permittivity is HSE06's, on the same structure.", "The indices and the reflectance, at normal incidence, hold well below the gap and above the vibrations, and the polarisability is by Clausius and Mossotti's relation. A single permittivity is a mean over directions, and the single index and the reflectance follow from the mean electronic permittivity. The principal indices are listed lowest first, and the birefringence is their spread.", "Tensors have x along a and y in the plane of a and b, and a Born tensor is that of the atom at its site's listed position, with a row for each direction of the field. An element's sites are numbered in the structure's order.", "The listed frequencies are harmonic, at Γ and transverse, with each degenerate set given once. Stability away from Γ wasn't calculated.", "The remaining notes are on the crystal's structure and ground state.", "In our tests on oxides, the gap in r²SCAN with a U missed measured ones by 0.5 eV on average, and was about as often too wide as too narrow.", "r²SCAN+U can choose the wrong magnetic order, or give one to a crystal that really has none.", "With a U, an order of the d orbitals can distort a crystal far more than it really does."], "caution": "Some of these results are doubtful; see the notes after them.", "values": {"static_permittivity": 9.97, "electronic_permittivity": 5.25, "ionic_permittivity": 4.72, "refractive_index": 2.29, "principal_refractive_indices": [1.935, 2.382, 2.518], "birefringence": 0.583, "reflectance_below_the_gap": 0.154, "electronic_polarisability_Å3_per_formula_unit": 10.9, "static_permittivity_tensor": [[11.2, 0, -0.07], [0, 10.4, 0], [-0.07, 0, 8.26]], "electronic_permittivity_tensor": [[5.67, 0, 0.01], [0, 6.34, 0], [0.01, 0, 3.75]], "born_charges_e": [{"site": "Ca1", "mean": 2.68, "tensor": [[2.03, 0, -0.05], [0, 2.02, 0], [0.09, 0, 3.98]]}, {"site": "Ca2", "mean": 2.68, "tensor": [[2.13, 0, -0.03], [0, 1.95, 0], [-0.03, 0, 3.95]]}, {"site": "Ni1", "mean": 2.27, "tensor": [[3.11, 0.11, 0.07], [-0.06, 2.92, -0.19], [0.11, 0.09, 0.77]]}, {"site": "Ni2", "mean": 2.25, "tensor": [[3.03, 0.45, 0.3], [0.32, 2.84, -0.27], [0.24, 0.04, 0.87]]}, {"site": "Ni3", "mean": 2.09, "tensor": [[2.53, -0.55, -0.23], [-0.29, 2.8, -0.27], [-0.22, -0.09, 0.94]]}, {"site": "O1", "mean": -1.88, "tensor": [[-2.07, -0.36, 0.26], [-0.47, -1.94, 0.16], [0.16, 0.05, -1.62]]}, {"site": "O2", "mean": -1.71, "tensor": [[-1.82, 0.16, -0.2], [0.2, -2.04, -0.15], [-0.17, -0.26, -1.26]]}, {"site": "O3", "mean": -1.64, "tensor": [[-1.77, -0.46, -0.11], [-0.33, -1.98, -0.21], [-0.1, -0.17, -1.16]]}, {"site": "O4", "mean": -1.8, "tensor": [[-2.02, -0.01, 0.14], [-0.05, -1.71, -0.22], [0.13, -0.03, -1.69]]}], "infrared_active_frequencies_cm-1": [57, 74, 149, 164, 181, 193, 201, 220, 230, 244, 247, 251, 260, 266, 275, 275, 305, 314, 318, 370, 374, 387, 389, 389, 396, 399, 399, 442, 445, 475, 488, 515, 517, 535, 536, 541, 547, 554, 569, 573, 588, 610, 619, 632, 669], "permittivity_that_each_adds": [0.02, 0.02, 0.44, 0.0, 0.23, 0.02, 0.08, 0.0, 0.11, 0.16, 0.1, 0.04, 0.15, 0.0, 0.03, 0.03, 0.0, 0.89, 0.06, 0.29, 0.0, 0.04, 0.01, 0.05, 0.15, 0.01, 0.04, 0.23, 0.0, 0.05, 0.01, 0.07, 0.11, 0.02, 0.32, 0.1, 0.02, 0.22, 0.01, 0.04, 0.07, 0.13, 0.21, 0.11, 0.01], "other_optical_frequencies_cm-1": [126, 130, 187, 203, 220, 222, 225, 249, 268, 269, 276, 286, 288, 323, 346, 357, 383, 384, 399, 406, 428, 435, 440, 442, 466, 469, 529, 530, 546, 551, 563, 564, 594, 604, 620, 628], "highest_polar_longitudinal_frequency_cm-1": 687}, "structure": {"cell": {"a": 5.841, "b": 4.939, "c": 11.923, "beta": 114.74}, "sites": [["Ca", "2e", 0, 0.1367, 0.25], ["Ca", "2f", 0.5, 0.5277, 0.25], ["Ni", "2a", 0, 0, 0], ["Ni", "2d", 0.5, 0, 0], ["Ni", "4g", 0.2415, 0.4962, 0.9915], ["O", "4g", 0.1161, 0.3222, 0.0987], ["O", "4g", 0.1967, 0.1741, 0.9033], ["O", "4g", 0.3019, 0.1838, 0.586], ["O", "4g", 0.3861, 0.3276, 0.3969]], "relaxed_in": "r²SCAN+U (U = 2.4 eV on Ni)", "starting_structure": "a calculated one from the Materials Project"}, "ground_state": {"method": "r²SCAN+U", "program": "dft", "energy_above_hull_meV_per_atom": 7, "magnetic_order": "ferrimagnetic", "kind_of_order_is_decided_in_this_method": false}, "notes_on_the_results": {"notes": ["Of the 4.72 that the ions add to the mean permittivity, 0.89 comes from the vibration at 314 cm⁻¹ (kinetic energy 60% Ca, 25% Ni and 15% O) and 0.44 from that at 149 cm⁻¹ (75% Ca and 19% Ni). The polar vibrations' mean frequency, weighted by what each adds and taken over inverse squares, is 280 cm⁻¹. That leaves out those under 149 cm⁻¹, which together add only 0.05.", "The lowest optical vibration's kinetic energy is 66% Ni and 32% O, and the highest one's 76% O and 24% Ni.", "Where the gap without exact exchange is narrow or closed, as it is here, HSE06's electronic permittivity can be far off.", "The structure's symmetry forbids piezoelectricity.", "For comparison, the crystal was relaxed again and calculated wholly in PBEsol, with a U of 6.2 eV on Ni. Its volume there is 0.4% smaller. Its gap on the k-mesh is then 0.58 eV. That gives a mean electronic permittivity of 7.27 and a static one of 12.0, with the lowest vibration at 57 cm⁻¹. That relaxation, and any run in PBEsol with phonons or Berry phases, count in this record's times, but not in its values.", "The remaining notes are on the crystal's structure and ground state.", "The crystal's relaxation began in space group Pmmn with 28 atoms in the primitive cell, and didn't keep that symmetry.", "The magnetic order is undecided, since the lowest states are too close to rank with confidence.", "The gap depends on the order: in r²SCAN+U and on the same k-points, another state, with a net moment of 1.5 μB per formula unit, has a gap that is 0.25 eV narrower.", "Against the structure on which the magnetic orders were first compared, the lowest one's relaxation strains the crystal by up to 4.4% and shifts atoms by up to 0.27 Å."]}, "run_times": {"this_property": ["r²SCAN+U finite-difference Γ-point phonons with their ground state (28 atoms, 128 k-points, spin-polarised): 50 min on 16 vCPUs (Intel Xeon).", "r²SCAN+U single point with Berry-phase polarisation, 43 runs (28 atoms, 224 k-points, spin-polarised): 54 s to 5.8 min each on 16 vCPUs, summing to 2.4 h.", "HSE06 single point (28 atoms, 24 k-points, spin-polarised): 11 min on 16 vCPUs (Intel Xeon).", "HSE06 DFPT permittivity and Born charges with their ground state (28 atoms, 24 k-points, further k-points of its own for the field's response, spin-polarised): 21 min on 32 vCPUs (Intel Xeon).", "PBEsol+U single point, 2 runs (28 atoms, 36 k-points, spin-polarised): 17 to 26 s each on 4 vCPUs (AMD EPYC).", "PBEsol+U single point (28 atoms, 128 k-points, spin-polarised): 27 s on 16 vCPUs (AMD EPYC).", "PBEsol+U search for the lowest filling of the orbitals (28 atoms, 8 k-points, spin-polarised, light settings): 32 s on 4 vCPUs (AMD EPYC).", "PBEsol+U relaxation (28 atoms, 60 k-points, spin-polarised, 8 steps): 30 s on 16 vCPUs (AMD EPYC).", "PBEsol+U single point with band energies, 3 runs (28 atoms, 128 k-points, spin-polarised): from 21 s (bands at 20 k-points) to 59 s (bands at 152 k-points) on 16 vCPUs (AMD EPYC), summing to 1.8 min.", "PBEsol+U DFPT Γ-point phonons, permittivity and Born charges with their ground state (28 atoms, 128 k-points, further k-points of its own for the field's response, spin-polarised): 40 min on 16 vCPUs (Intel Xeon).", "Together these used 77 vCPU-hours."]}}